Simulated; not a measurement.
{"formula": "NiSbF", "space_group": "Pmn2_1", "property": "band gap", "method": {"name": "HSE06, without phonons or spin–orbit coupling", "program": "dft", "known_error": "In our tests HSE06 left no gap in two magnets that are measured to have one of about 1 eV or more."}, "notes": ["The calculation keeps the crystal's symmetry, so it could miss a gap that needs orbitals or charges to order, or atoms to pair.", "The remaining notes are on the crystal's structure and ground state.", "Without a U, r²SCAN can turn an insulating oxide or halide with moments into a metal.", "r²SCAN can give a metal moments that are too large, or that the real one lacks, and can choose the wrong order."], "caution": "The crystal's structure or ground state is in some doubt; see the notes after the results.", "structure": {"cell": {"a": 3.547, "b": 6.05, "c": 4.73}, "sites": [["Ni", "2a", 0, 0.1865, 0], ["Sb", "2a", 0, 0.5724, 0.2392], ["F", "2a", 0, -0.054, 0.7081]], "relaxed_in": "r²SCAN", "starting_structure": "a calculated one from the Open Quantum Materials Database"}, "values": {"band_gap_eV": 0.0}, "ground_state": {"method": "r²SCAN", "program": "dft", "energy_above_hull_meV_per_atom": 446, "band_gap_eV": 0.0, "band_gap_with_spin_orbit_eV": 0.0, "magnetic_order": "antiferromagnetic"}, "notes_on_the_results": {"notes": ["The remaining notes are on the crystal's structure and ground state.", "The crystal's relaxation moved far from the starting structure."]}, "run_times": {"this_property": ["HSE06 single point with band energies, 2 runs (6 atoms, 192 k-points, bands at 2 k-points, spin-polarised): 65 to 77 s each on 16 vCPUs (AMD EPYC).", "PBEsol+U single point, 6 runs (6 atoms, 24 k-points, spin-polarised): 6 to 8 s each on 4 vCPUs (AMD EPYC), summing to 45 s.", "PBEsol+U search for the lowest filling of the orbitals (6 atoms, 24 k-points, spin-polarised, light settings): 7 s on 4 vCPUs (AMD EPYC).", "Together these used 41 vCPU-minutes."]}}